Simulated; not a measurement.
{"formula": "Ni6Ga3Al", "space_group": "P2_1/m", "property": "relaxed structure and formation energy", "method": {"name": "r²SCAN", "program": "dft", "known_error": "On alloys and other crystals with few anions or none in our tests, it missed measured formation enthalpies by 0.05 eV per atom and volumes by 1.5% on average. Its competing phases and elements may have used any of our builds. Put on one zero, their energies agreed within 0.13 meV per atom in nine of ten, but about one magnetic run in fifty ended in another state."}, "notes": ["A learned potential took the relaxation's first steps, and DFT finished it. No distortion of lower symmetry was looked for, except any that an order of spins or orbitals brings, so the crystal may be unstable against one.", "The hull is built from a list of measured and predicted phases of these elements, in the same method. Most of those were relaxed by a learned potential and then loosely by DFT, which in a few left the potential's cell as it was.", "In our tests the cohesive energies of 22 transition metals missed by 0.4 eV per atom on average, and a compound carries its elements' errors in proportion.", "The states at the Fermi level are averaged over about 0.1 eV.", "A label such as Ni1 counts that element's sites, in the structure's order.", "The formation energy is relative to ferromagnetic fcc Ni, α-Ga and fcc Al.", "Our list of phases has no other structure of this formula, so none was compared."], "structure": {"cell": {"a": 6.818, "b": 4.117, "c": 8.797, "beta": 110.53}, "sites": [["Ni", "2e", 0.0445, 0.25, 0.419], ["Ni", "2e", 0.2466, 0.25, 0.0068], ["Ni", "2e", 0.349, 0.25, 0.3122], ["Ni", "2e", 0.4337, 0.25, 0.619], ["Ni", "2e", 0.6491, 0.25, 0.2075], ["Ni", "2e", 0.8392, 0.25, 0.8159], ["Ga", "2e", 0.1381, 0.25, 0.7099], ["Ga", "2e", 0.722, 0.25, 0.5149], ["Ga", "2e", 0.9639, 0.25, 0.1191], ["Al", "2e", 0.5479, 0.25, 0.908]], "relaxed_in": "r²SCAN", "before_relaxation": {"source": "a calculated one from the Alexandria database", "space_group": "P2_1/m", "cell": {"a": 6.886, "b": 4.175, "c": 8.963, "beta": 111.29}, "sites": [["Ni", "2e", 0.0418, 0.25, 0.4221], ["Ni", "2e", 0.2458, 0.25, 0.0106], ["Ni", "2e", 0.3454, 0.25, 0.3158], ["Ni", "2e", 0.4321, 0.25, 0.6229], ["Ni", "2e", 0.6454, 0.25, 0.2107], ["Ni", "2e", 0.8376, 0.25, 0.821], ["Ga", "2e", 0.1369, 0.25, 0.7126], ["Ga", "2e", 0.7187, 0.25, 0.5175], ["Ga", "2e", 0.9639, 0.25, 0.1226], ["Al", "2e", 0.5465, 0.25, 0.9116]]}}, "values": {"formation_energy_eV_per_atom": -0.378, "energy_above_hull_meV_per_atom": 49, "cohesive_energy_eV_per_atom": 4.38, "band_gap_eV": 0.0, "states_at_fermi_level_per_eV_per_atom": 0.58, "unenhanced_sommerfeld_coefficient_mJ_per_K2_per_mol_of_atoms": 1.37, "density_g_per_cm3": 8.45, "volume_Å3_per_atom": 11.56, "magnetic_order": "none", "dimensions_of_bonding": 3, "is_polar": false, "nearest_neighbours_Å": {"Ni–Al": 2.38, "Ni–Ga": 2.41, "Ni–Ni": 2.48}, "neighbours": {"Ni1": "7 Ga at 2.41 to 2.62 Å and 5 Ni (1 at 2.56, 1 at 2.62 and 3 at 2.69 Å) [anticuboctahedron]", "Ni2 and Ni5": "4 Ga at 2.45 to 2.57 Å, 3 Al at 2.46 to 2.50 Å and 5 Ni at 2.52 to 2.77 Å", "Ni3": "8 Ni at 2.48 to 2.56 Å and 4 Ga (1 at 2.54, 1 at 2.58 and 2 at 2.70 Å)", "Ni4": "1 Al at 2.38 Å, 4 Ga (1 at 2.41, 2 at 2.42 and 1 at 2.44 Å) and 7 Ni at 2.48 to 2.74 Å [anticuboctahedron]", "Ni6": "1 Al at 2.39 Å, 5 Ga at 2.41 to 2.52 Å and 6 Ni at 2.48 to 2.77 Å [distorted anticuboctahedron]", "Ga1": "8 Ni at 2.41 to 2.52 Å, 1 Al at 2.73 Å and 3 Ga (1 at 2.75 and 2 at 2.78 Å) [distorted anticuboctahedron]", "Ga2": "11 Ni at 2.42 to 2.70 Å and 1 Ga at 2.75 Å [anticuboctahedron]", "Ga3": "9 Ni at 2.41 to 2.58 Å, 2 Ga at 2.78 Å and 1 Al at 2.79 Å", "Al": "8 Ni at 2.38 to 2.50 Å, 2 Ga at 2.73 and 2.79 Å and 2 Al at 2.83 Å"}, "lowest_mixture_of_other_formulas": [{"formula": "Ni13Ga9", "space_group": "C2/m", "share_of_atoms": 0.629, "formation_energy_eV_per_atom": -0.376, "structure_is_from": "the Materials Project"}, {"formula": "Ni5GaAl2", "space_group": "Cmmm", "share_of_atoms": 0.343, "formation_energy_eV_per_atom": -0.502, "structure_is_from": "OQMD"}, {"formula": "NiAl", "space_group": "Pm-3m", "share_of_atoms": 0.029, "formation_energy_eV_per_atom": -0.676, "structure_is_from": "the Materials Project"}], "energy_above_that_mixture_meV_per_atom": 49}, "notes_on_the_results": {"notes": ["No lower state came from starting with parallel or opposed spins."]}, "run_times": {"relaxation_and_ground_state": ["The learned potential PET-OMat, first guess at the structure, which DFT may not use (20 atoms): 7 s on 4 vCPUs (Intel Xeon).", "r²SCAN single point (20 atoms, 36 k-points, spin-polarised): 37 s on 4 vCPUs (Intel Xeon).", "r²SCAN single point, 14 runs (20 atoms): from 9 s to 45 s (both of those: 140 k-points, spin-polarised, light settings) on 16 vCPUs, summing to 5.8 min.", "r²SCAN relaxation (20 atoms, 168 k-points, 7 steps): 14 s on 16 vCPUs (AMD EPYC).", "r²SCAN single point with band energies (20 atoms, 192 k-points, bands at 276 k-points): 18 s on 16 vCPUs (AMD EPYC).", "Together these used 1.7 vCPU-hours."]}}